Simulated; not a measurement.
{"material": "amorphous La₆₉Hf₁₈Si₁₃ oxide", "nominal_atomic_percent": {"Hf": 6.78, "La": 25.99, "O": 62.34, "Si": 4.9}, "how_its_cells_were_made": "The learned potential PET-MAD-S 1.6 cooled 6 melts of about 100 atoms (starting temperature 3500 to 4000 K) at 79 to 230 K/ps, with its pressure corrected to DFT's, to 45% of their starting temperature, and then to 300 K in a few ps. VASP, in r²SCAN+rVV10 without spin, then relaxed each glass's atoms and volume at 0 K. Springs kept the hot anions from pairing. So fast a quench leaves more disorder than a real glass has, and the composition may really crystallise or unmix.", "cells": 6, "density": {"method": "The volume that VASP's r²SCAN+rVV10 gave after the learned potential's quench.", "known_error": "It was 4% from the measured density (root mean square) in 45 oxide glasses and dense films.", "g_per_cm3": 6.44}, "thermal_conductivity": {"method": "Calculated by the harmonic theory of Allen and Feldman, in r²SCAN+rVV10 without spin, by our plane-wave PAW DFT code. That relaxed each cell's atoms again at its volume, to 0.003 eV/Å, and found its force constants by perturbation theory, at 500 eV and Γ. They were interpolated to 4×4×4 wavevectors, with the long-ranged forces of the Born charges. A mode's diffusivity sums its couplings to the others by the heat flux, and we gave that sum's delta function a Gaussian's standard deviation of 0.87 to 0.91 meV, which is four spacings of the lower half of the modes. The modes have Bose–Einstein statistics, and the structure is frozen at every temperature. Anharmonicity, the long free paths of sound waves, any electrons' heat and a film's interfaces are left out.", "known_error": "It usually reads low, and it failed its check on films. For about 55 bulk oxide glasses at room temperature, it gave a median 0.8 of the measured value, and 0.65 to 1.1 for eight in ten. About a quarter of those were measured as diffusivities, which we multiplied by our own heat capacities. For 19 oxide and nitride films the median was 0.8 too, but that range was 0.5 to 1.6, and it predicted the changes between one laboratory's films no better than assuming none. In–Zn and In–Ga–Zn oxides read 0.45 to 0.75, and no oxide of Hf or Zr could be checked. Other temperatures are nearly unchecked, and the cold values can be much lower still, as Si₃N₄'s was at 100 K.", "numerical_tests": "In tests on three to fourteen oxide cells each, other k-points, a higher cutoff or HSE06 moved the value at 300 K by under 2%. Twice the atoms moved Al₂O₃'s by 2%, and SiO₂'s by −1 ± 8%. VASP's force constants, with our own sum, agreed within 3% in two cells.", "cautions": ["Some of these results are doubtful; see the notes after them."], "at_300_k_w_per_m_k": 0.698, "its_standard_error_over_the_cells": 0.01, "by_cell_at_300_k_w_per_m_k": {"1": 0.659, "2": 0.711, "3": 0.704, "4": 0.664, "5": 0.739, "6": 0.708}, "thermal_diffusivity_at_300_k_mm2_per_s": 0.323, "by_temperature_w_per_m_k": {"100 K": 0.399, "150 K": 0.524, "200 K": 0.607, "250 K": 0.661, "300 K": 0.698, "400 K": 0.741, "500 K": 0.764, "600 K": 0.777}, "notes_on_the_results": {"cautions": ["In cell 4, some interpolated modes away from Γ are imaginary, and are left out."]}}, "minimum_thermal_conductivity": {"method": "Cahill and Pohl's formula, for comparison, with the speeds of sound from Voigt's averages of VASP's r²SCAN+rVV10 elastic constants. For those a learned potential proposed how the ions follow a strain.", "known_error": "For about 75 oxides and nitrides, the value at 300 K was a median 1.0 times the measured one, and 0.7 to 1.6 for eight in ten. Such cells' Young's moduli average about a fifth under the measured ones, so the speeds are probably a tenth low.", "longitudinal_and_transverse_speeds_km_per_s": [4.58, 2.31], "at_300_k_w_per_m_k": 0.76, "at_high_temperature_w_per_m_k": 0.83}, "thermodynamics": {"method": "Our harmonic sums over the same r²SCAN+rVV10 modes of our DFT code, at constant volume.", "known_error": "They weren't checked against measurements. They leave out anharmonicity, expansion, the glass transition and the configurational entropy.", "heat_capacity_j_per_g_k": {"100 K": 0.164, "150 K": 0.231, "200 K": 0.279, "250 K": 0.312, "300 K": 0.335, "400 K": 0.365, "500 K": 0.382, "600 K": 0.392}, "vibrational_entropy_at_300_k_j_per_k_and_mole_of_atoms": 23.7, "zero_point_energy_mev_per_atom": 59.8}, "vibrations": {"method": "Our sums over the same harmonic r²SCAN+rVV10 modes and Allen–Feldman diffusivities of our DFT code, with the cells pooled. A participation ratio is 1 where all atoms share a mode's energy equally.", "known_error": "They weren't checked against measurements. In four cells of various glasses, VASP's wavenumbers agreed within about 5 cm⁻¹ (root mean square). So small a cell describes the lowest band poorly, and overstates a localised mode's participation ratio.", "columns": ["per cent of the modes", "their mean diffusivity in mm²/s", "per cent of the conductivity at 300 K", "their mean participation ratio at Γ", "per cent of the infrared intensity at Γ, by the Born charges of every cell"], "by_wavenumber_per_cm": {"0 to 100": [13.7, 0.514, 27.1, 0.25, 2.0], "100 to 200": [23.0, 0.337, 28.9, 0.34, 13.0], "200 to 300": [18.4, 0.25, 15.8, 0.37, 31.1], "300 to 400": [14.7, 0.286, 12.9, 0.3, 20.3], "400 to 500": [11.3, 0.296, 8.9, 0.31, 11.8], "500 to 600": [8.8, 0.269, 5.3, 0.29, 5.7], "600 to 700": [2.9, 0.119, 0.7, 0.09, 2.2], "700 to 800": [0.8, 0.026, 0.0, 0.03, 1.0], "800 to 900": [3.3, 0.036, 0.1, 0.05, 5.4], "900 to 1000": [2.8, 0.071, 0.2, 0.05, 6.7], "1000 to 1100": [0.3, 0.049, 0.0, 0.03, 0.7]}}, "dielectric_response": {"method": "Perturbation theory in r²SCAN+rVV10 by our DFT code, on a shifted 2×2×2 mesh, with the ions' part from the harmonic modes at Γ. One soft mode can dominate that part in a cell, so these are medians over every cell.", "known_error": "These weren't themselves checked against measurements. In 356 oxide cells both constants were a median 2% above those of a method in VASP, whose static constant erred by about 25% against measured oxides. That one was 1.6 to 1.8 times too high for five of nine films with much La or Zr, and only 0.4 to 0.6 of the four highest measured constants, those of Nb₂O₅, SrTa₂O₆, LaLuO₃ and a bismuth borate.", "electronic_dielectric_constant": 4.05, "static_dielectric_constant": 22.6, "mean_born_charges_e": {"Hf": 4.72, "La": 4.09, "O": -2.47, "Si": 3.15}}, "notes_on_the_results": {"remarks": ["1 of the 6 melts showed Bragg peaks at first, and ended amorphous only when cooled again, faster."]}, "run_times": ["r²SCAN+rVV10 relaxation, perturbation theory with a field and Allen–Feldman sums in our DFT code, 6 runs (98 to 101 atoms): 702 to 1,554 s each on 16 vCPUs (AMD EPYC, Intel Xeon)."]}